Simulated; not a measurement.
{"formula": "NiPtCu2", "space_group": "C2/m", "property": "altermagnetism and spin splitting", "method": {"name": "r²SCAN", "program": "dft", "known_error": "Its classing of a given order agreed with a second analysis for all 137 antiferromagnets in our tests, so it is as sure as the calculated order and structure."}, "notes": ["The values leave out spin–orbit coupling."], "caution": "The crystal's structure or ground state is in some doubt; see the notes after the results.", "structure": {"cell": {"a": 8.574, "b": 2.646, "c": 4.416, "beta": 101.49}, "sites": [["Ni", "2a", 0, 0, 0], ["Pt", "2d", 0, 0.5, 0.5], ["Cu", "4i", 0.2539, 0, 0.7611]], "relaxed_in": "r²SCAN", "starting_structure": "a calculated one from the Alexandria database"}, "values": {"is_altermagnet": false, "largest_spin_moment_within_a_sphere_μB": 0.32}, "ground_state": {"method": "r²SCAN", "program": "dft", "energy_above_hull_meV_per_atom": 43, "magnetic_order": "antiferromagnetic", "kind_of_order_is_decided_in_this_method": false}, "notes_on_the_results": {"notes": ["In the calculated order, spins are opposed in all of the Ni–Ni pairs at 2.65 Å. The real crystal's pattern can be another.", "It isn't an altermagnet, since a translation takes one spin's atoms to the other's, which makes the two spins' bands the same at every k-point. None of the orders that were searched is one.", "The remaining notes are on the crystal's structure and ground state.", "The magnetic order is undecided, since the lowest states are too close to rank with confidence. Only some starts reach its moments, and DFT often gives such a metal moments that the real one lacks, so this one's may not be real."]}}